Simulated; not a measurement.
{"formula": "Pb3Si2O7", "space_group": "R-3c", "property": "relaxed structure and formation energy", "method": {"name": "r²SCAN", "program": "dft", "known_error": "On oxides and halides in our tests, it missed measured formation enthalpies by 0.07 eV per atom and volumes by 1% on average. Its competing phases and elements may have used any of our builds. Put on one zero, their energies agreed within 0.13 meV per atom in nine of ten, but about one magnetic run in fifty ended in another state."}, "notes": ["The values with spin–orbit coupling rest on a further run, with no atom moved. All the others leave it out. In our tests on four compounds of Pb, formation energies lay 0.12 eV per atom below measured enthalpies on average without the coupling, and 0.03 below with it.", "The hull is built from a list of measured and predicted phases of these elements, in the same method. Most of those were relaxed by a learned potential and then loosely by DFT, which in a few left the potential's cell as it was.", "Without spin–orbit coupling, which lowers free atoms of Tl, Pb, Bi and Po, the cohesive energy is too high.", "A label such as Pb1 counts that element's sites, in the structure's order.", "The formation energy is relative to fcc Pb, diamond Si and O₂ molecules.", "Our list of phases has no other structure of this formula, so none was compared.", "The gap in r²SCAN is typically 20 to 30% too narrow, by our tests."], "structure": {"cell": {"a": 10.263, "c": 38.479}, "sites": [["Pb", "6a", 0, 0, 0.25], ["Pb", "12c", 0, 0, 0.1588], ["Pb", "36f", 0.0344, 0.2775, 0.4621], ["Si", "36f", 0.0037, 0.4026, 0.5485], ["O", "18e", 0.377, 0, 0.25], ["O", "36f", 0.0414, 0.1992, 0.2068], ["O", "36f", 0.0385, 0.468, 0.0591], ["O", "36f", 0.0359, 0.2645, 0.6502]], "relaxed_in": "r²SCAN", "before_relaxation": {"source": "a measured one from the Crystallography Open Database", "space_group": "R-3c", "cell": {"a": 10.126, "c": 38.678}, "sites": [["Pb", "6a", 0, 0, 0.25], ["Pb", "12c", 0, 0, 0.1592], ["Pb", "36f", 0.0273, 0.2714, 0.4624], ["Si", "36f", 0.0055, 0.4001, 0.5483], ["O", "18e", 0.3813, 0, 0.25], ["O", "36f", 0.0424, 0.2005, 0.2067], ["O", "36f", 0.0461, 0.4712, 0.057], ["O", "36f", 0.0489, 0.2759, 0.6496]]}}, "values": {"formation_energy_eV_per_atom": -2.186, "energy_above_hull_meV_per_atom": 0, "cohesive_energy_eV_per_atom": 5.33, "band_gap_eV": 3.11, "gap_is_direct": true, "least_direct_gap_eV": 3.11, "density_g_per_cm3": 6.72, "volume_Å3_per_atom": 16.25, "magnetic_order": "none", "formation_energy_with_spin_orbit_eV_per_atom": -2.11, "band_gap_with_spin_orbit_eV": 3.03, "least_direct_gap_with_spin_orbit_eV": 3.03, "dimensions_of_bonding": 3, "is_polar": false, "nearest_neighbours_Å": {"Si–O": 1.61, "Pb–O": 2.2}, "neighbours": {"Pb1": "6 O at 2.50 Å [distorted PbO₆ trigonal prism]", "Pb2": "6 O (3 at 2.57 and 3 at 2.63 Å)", "Pb3": "4 O (3 at 2.20 to 2.38 and 1 at 2.74 Å) [PbO₄, all to one side, with angles of 71 to 146°; 1 more O at 3.06 Å]", "Si": "4 O at 1.61 to 1.66 Å [SiO₄ tetrahedron, angles 106 to 113°]", "O1": "2 Si at 1.66 Å (125° apart)", "O2": "1 Si at 1.64 Å and 3 Pb (1 at 2.38, 1 at 2.50 and 1 at 2.63 Å)", "O3": "1 Si at 1.63 Å and 2 Pb at 2.20 and 2.74 Å", "O4": "1 Si at 1.61 Å and 2 Pb at 2.37 and 2.57 Å"}, "shortest_distances_of_other_pairs_Å": {"Si–Si": 2.95, "Pb–Si": 3.36, "Pb–Pb": 3.51}, "lowest_mixture_of_other_formulas": [{"formula": "Pb2SiO4", "space_group": "C2/c", "share_of_atoms": 0.583, "formation_energy_eV_per_atom": -2.053, "structure_is_from": "the Materials Project"}, {"formula": "PbSiO3", "space_group": "P2/c", "share_of_atoms": 0.417, "formation_energy_eV_per_atom": -2.371, "structure_is_from": "the Materials Project"}], "energy_above_that_mixture_meV_per_atom": -1}, "measured": ["Measured at an unlisted temperature: a = 10.126 Å and c = 38.678 Å (Petter et al., Zeitschrift für Kristallographie 133, 445, 1971; COD 8103667). The relaxed volume is 2.2% larger. In the measured cell, the relaxed fractional coordinates put every atom within 0.13 Å of its measured place.", "Measured: density 6.707 g/cm³ (barysilite).", "Measured: density 6840 kg/m³.", "Measured: volume 15.90 Å³/atom (diffraction)."], "notes_on_the_results": {"notes": ["DFT reaches this structure both by itself and after a learned potential has taken the relaxation's first steps. No distortion of lower symmetry was looked for, except any that an order of spins or orbitals brings, so the crystal may be unstable against one.", "Through its 6 O, Pb1 shares faces with 2 Pb, and corners with 6 Pb (Pb–O–Pb 111°) and 6 Si. Through its 6 O, Pb2 shares a face with 1 Pb, edges with 3 Pb, and corners with 6 Si. Through its 4 O, Pb3 shares edges with 2 Pb, and corners with 1 Pb (Pb–O–Pb 111°) and 4 Si. Through its 4 O, Si shares corners with 7 Pb and 1 Si (Si–O–Si 125°).", "The relaxed crystal is itself among the listed phases, one from the Materials Project, and the Materials Project or the COD lists a sample in its space group.", "No moments survive from a start with parallel spins.", "The band gap is direct, at Γ."]}, "run_times": {"relaxation_and_ground_state": ["The learned potential PET-MAD, first guess at the structure, which DFT may not use (72 atoms): 24 s on 4 vCPUs (AMD EPYC).", "r²SCAN single point (72 atoms, 16 k-points, spin-polarised): 21 s on 16 vCPUs (AMD EPYC).", "r²SCAN single point, 2 runs (72 atoms): 26 s (2×2×2 k-mesh) and 85 s (16 k-points, spin-polarised) on 4 vCPUs.", "r²SCAN relaxation, 2 runs (72 atoms): 26 s (2×2×2 k-mesh, 6 steps) and 39 s (16 k-points, 8 steps) on 4 vCPUs (AMD EPYC 9R45).", "r²SCAN relaxation, 2 runs (72 atoms): 15 s (2×2×2 k-mesh, 5 steps) and 25 s (49 k-points, 2 steps) on 16 vCPUs (AMD EPYC).", "r²SCAN single point with band energies, 2 runs (72 atoms, 16 k-points): 36 s (bands at 3 k-points) and 43 s (bands at 13 k-points) on 4 vCPUs.", "r²SCAN+SOC single point with band energies (72 atoms, 2×2×2 k-mesh, bands at 6 k-points): 4 s on one H100 GPU.", "Together these used 35 vCPU-minutes and 4 s of an H100."]}}